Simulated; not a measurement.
{"formula": "Zr4Co3Ni", "space_group": "Pmm2", "property": "plasma frequency and Fermi velocity", "method": {"name": "r²SCAN", "program": "The DFT code and BoltzTraP2 26.3.1", "known_error": "In our tests on 28 metals, its plasma frequencies missed the measured ones by 13% in the median and were mostly too high, most of all in the magnets Fe and FeSn, at 1.7 and 2.6 times the measured."}, "notes": ["BoltzTraP2 interpolated the bands from 270 irreducible k-points. The sums over the Fermi surface are at 300 K, without spin–orbit coupling. The plasma frequency is Drude's, unscreened. All electrons are taken to have one mean free path λ, which isn't calculated. Correlations that make electrons heavier are left out.", "These are the figures of the magnetic order that is given, and can change much with that order.", "The remaining notes are on the crystal's structure and ground state.", "r²SCAN puts the magnetic metals Cr, Fe and Co too low in energy beside many of their compounds, so one that has been made can seem unstable, most of all where that element is among its competing phases.", "r²SCAN can give a metal moments that are too large, or that the real one lacks, and can choose the wrong order."], "caution": "The crystal's structure or ground state is in some doubt; see the notes after the results.", "structure": {"cell": {"a": 3.234, "b": 4.196, "c": 9.657}, "sites": [["Zr", "1a", 0, 0, 0], ["Zr", "1b", 0, 0.5, 0.2822], ["Zr", "1c", 0.5, 0, 0.5008], ["Zr", "1d", 0.5, 0.5, 0.776], ["Co", "1a", 0, 0, 0.7284], ["Co", "1b", 0, 0.5, 0.5534], ["Co", "1c", 0.5, 0, 0.2222], ["Ni", "1d", 0.5, 0.5, 0.0578]], "relaxed_in": "r²SCAN", "starting_structure": "a calculated one from the Alexandria database"}, "values": {"plasma_frequency_eV": 3.17, "rms_fermi_velocity_1e5_m_per_s": 2.88, "resistivity_times_mean_free_path_1e-16_ohm_m2": 15.5, "lowest_plasma_frequency_eV": 2.66, "highest_plasma_frequency_eV": 3.75, "resistivity_times_mean_free_path_along_best_axis_1e-16_ohm_m2": 11.6, "resistivity_times_mean_free_path_along_worst_axis_1e-16_ohm_m2": 20.4, "spin_polarisation_of_current_percent": 0}, "ground_state": {"method": "r²SCAN", "program": "dft", "energy_above_hull_meV_per_atom": 78, "magnetic_order": "ferrimagnetic", "kind_of_order_is_decided_in_this_method": false}, "notes_on_the_results": {"notes": ["The plasma frequency is 3.75 eV along b, 2.99 along a and 2.66 along c, with a root mean square of 3.17.", "The resistivity times λ is 11.6 × 10⁻¹⁶ Ω m² along b, 17.0 along a and 20.4 along c, with a harmonic mean of 15.5.", "The mean plasma frequency is 2.24 eV for the majority spin and 2.24 eV for the minority spin, which add in squares. In these sums the two spins have 0.36 and 0.40 states per eV and atom, with root-mean-square velocities of 2.96 and 2.80 × 10⁵ m/s. With one relaxation time, the current's spin polarisation is 0%.", "The remaining notes are on the crystal's structure and ground state.", "The magnetic order is undecided, since the lowest states are too close to rank with confidence."]}, "run_times": {"this_property": ["r²SCAN single point with band energies, 3 runs (8 atoms, 672 k-points, spin-polarised): from 27 s (bands at 115 k-points) to 56 s (bands at 320 k-points) on 16 vCPUs (AMD EPYC), summing to 2.0 min.", "BoltzTraP2, band interpolation and Boltzmann transport, 2 runs (8 atoms, 13 bands): 4 s (115 irreducible k-points) and 5 s (270 irreducible k-points) on 4 vCPUs (AMD EPYC).", "Together these used 32 vCPU-minutes."]}}